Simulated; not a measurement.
{"formula": "Ca4Ce3NpN8", "space_group": "R-3m", "property": "Bader charges", "method": {"name": "r²SCAN, with Bader's analysis of the density", "program": "our DFT code", "known_error": "In our tests on over 100 crystals, our DFT code's and VASP's mean charges of an element differed by 0.01 e in the median, and by about 0.3 e at most, in perchlorates, where our DFT code's match a calculation with all the electrons."}, "notes": ["A Bader charge is not an oxidation state: in a salt it's usually smaller, and in an alloy it also counts how the atoms share the space.", "Our own script averages the atoms' charges, and gives any maximum of the density on a bond between two like atoms of a non-metal or metalloid to those atoms.", "The values leave out spin–orbit coupling.", "The remaining notes are on the crystal's structure and ground state.", "A partly filled 5f shell has several states in r²SCAN, and a calculation can end in one that is up to 0.1 eV per atom above the lowest, with another gap and another ranking of the magnetic orders.", "The ground state's moments on neptunium are the spins alone, without the orbital moments that spin–orbit coupling brings. The real moments on neptunium, and their order, may be quite different, or they may vanish.", "r²SCAN puts the filled 5f levels of neptunium too high and the empty ones too low, so the real gap may be much wider than r²SCAN's.", "With spin–orbit coupling a gap in r²SCAN is usually too narrow, so it needn't be nearer the real one than the gap without.", "r²SCAN can choose the wrong magnetic order, or give one to a crystal that really has none."], "caution": "The crystal's structure or ground state is in some doubt; see the notes after the results.", "values": {"mean_charges_e": {"Ca": 1.46, "Ce": 1.97, "Np": 2.1, "N": -1.73}, "mean_basin_volumes_Å3": {"Ca": 12.6, "Ce": 16.6, "Np": 17.2, "N": 16.5}}, "structure": {"cell": {"a": 7.114, "c": 17.083}, "sites": [["Ca", "3a", 0, 0, 0], ["Ca", "9e", 0.5, 0, 0], ["Ce", "9d", 0.5, 0, 0.5], ["Np", "3b", 0, 0, 0.5], ["N", "6c", 0, 0, 0.2403], ["N", "18h", 0.1645, 0.8355, 0.5737]], "relaxed_in": "r²SCAN", "starting_structure": "a calculated one from the Alexandria database"}, "ground_state": {"method": "r²SCAN", "program": "our DFT code", "energy_above_hull_meV_per_atom": 1, "magnetic_order": "antiferromagnetic", "kind_of_order_is_decided_in_this_method": false}, "notes_on_the_results": {"notes": ["The remaining notes are on the crystal's structure and ground state.", "The magnetic order is undecided, since the states that were compared may fill their orbitals differently.", "The ground state's band edges weren't searched for again with spin–orbit coupling, so its gap with that may be too wide."]}, "run_times": {"this_property": ["Our DFT code, r²SCAN single point with Bader charges (32 atoms, 81 k-points, spin-polarised): 5.5 min on 16 vCPUs (AMD EPYC)."]}}